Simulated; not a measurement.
{"formula": "La3Mg3PdIn2", "space_group": "P-62m", "property": "Bader charges", "method": {"name": "r²SCAN, with Bader's analysis of the density", "program": "our DFT code", "known_error": "In our tests on over 100 crystals, our DFT code's and VASP's mean charges of an element differed by 0.01 e in the median, and by about 0.3 e at most, in perchlorates, where our DFT code's match a calculation with all the electrons."}, "notes": ["A Bader charge is not an oxidation state: in a salt it's usually smaller, and in an alloy it also counts how the atoms share the space.", "Our own script averages the atoms' charges, and gives any maximum of the density on a bond between two like atoms of a non-metal or metalloid to those atoms.", "Electrons between the atoms, as in an electride, count as an atom's unless the density has a maximum there."], "values": {"mean_charges_e": {"La": 1.26, "Mg": 1.2, "Pd": -3.02, "In": -2.18}, "mean_basin_volumes_Å3": {"La": 26.6, "Mg": 10.7, "Pd": 45.7, "In": 44.1}}, "structure": {"cell": {"a": 7.7, "c": 4.784}, "sites": [["La", "3f", 0.3992, 0, 0], ["Mg", "3g", 0.7715, 0, 0.5], ["Pd", "1a", 0, 0, 0], ["In", "2d", "1/3", "2/3", 0.5]], "relaxed_in": "r²SCAN", "starting_structure": "a calculated one from the Open Quantum Materials Database"}, "ground_state": {"method": "r²SCAN", "program": "our DFT code", "energy_above_hull_meV_per_atom": 30, "magnetic_order": "none"}, "run_times": {"this_property": ["Our DFT code, r²SCAN single point with Bader charges (9 atoms, 539 k-points): 42 s on 4 vCPUs (AMD EPYC)."]}}